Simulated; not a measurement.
{"formula": "Zr5Co", "space_group": "Cm", "property": "magnetic ground state among collinear orders", "method": {"name": "r²SCAN", "program": "dft", "known_error": "On metals of V to Ni other than oxides and halides in our tests, it told rightly whether a magnet has a net moment or is an antiferromagnet in 82 of 96, made strong magnets' net moments 14% too large on average, and gave moments to 13 of 22 that have no magnetic order. Its competing phases and elements may have used any of our builds. Put on one zero, their energies agreed within 0.13 meV per atom in nine of ten, but about one magnetic run in fifty ended in another state."}, "notes": ["The moments are spins alone, and a site's is that within a sphere whose radius is about 0.4 of its atom's shortest bond.", "A label such as Zr2 counts that element's sites, in the structure's order.", "r²SCAN puts the magnetic metals Cr, Fe and Co too low in energy beside many of their compounds, so one that has been made can seem unstable, most of all where that element is among its competing phases.", "Plain r²SCAN's moments in the antiferromagnetic metals that we tested were about right where the measured ones are large, but 1 to 2 μB too high where those are about 2 μB or less. Plain r²SCAN also gives moments, small or large, to many metals that have no magnetic order."], "caution": "Some of these results are doubtful; see the notes after them.", "values": {"magnetic_order": "antiferromagnetic", "kind_of_order_is_decided_in_this_method": true, "net_moment_μB_per_formula_unit": 0.0, "site_moments_μB": {"Zr2": [0.06, -0.06], "Zr4": [0.04, -0.04], "Zr5": [0.08, -0.08], "Co": [0.93, -0.93]}, "list_of_orders": [{"order": "the ground state's order (spins opposed in none of the Co–Co pairs at 3.20 Å, none at 5.66 Å and all at 7.67 Å)", "energy_meV_per_magnetic_atom": -4.7}, {"order": "parallel spins", "energy_meV_per_magnetic_atom": 0}, {"order": "spins opposed in none of the Co–Co pairs at 3.20 Å, all at 5.66 Å and none at 7.67 Å", "energy_meV_per_magnetic_atom": 1.6}, {"order": "spins opposed in none of the Co–Co pairs at 3.20 Å, all at 5.66 Å and all at 7.67 Å", "energy_meV_per_magnetic_atom": 5.4}, {"order": "spins opposed in all of the Co–Co pairs at 3.20 Å, half at 5.66 Å and none at 7.67 Å (0.4 μB on Co)", "energy_meV_per_magnetic_atom": 31}]}, "structure": {"cell": {"a": 10.856, "b": 3.204, "c": 7.67, "beta": 108.29}, "sites": [["Zr", "2a", 0, 0, 0], ["Zr", "2a", 0.0423, 0, 0.4142], ["Zr", "2a", 0.2955, 0, 0.1575], ["Zr", "2a", 0.3671, 0, 0.63], ["Zr", "2a", 0.6709, 0, 0.7803], ["Co", "2a", 0.7254, 0, 0.3778]], "relaxed_in": "r²SCAN", "starting_structure": "a calculated one from the Alexandria database"}, "ground_state": {"method": "r²SCAN", "program": "dft", "energy_above_hull_meV_per_atom": 86}, "notes_on_the_results": {"notes": ["By their coarse meshes of k-points, the list's energies can be several meV off.", "Spins are parallel out to 7.25 Å, and opposed in all of the Co–Co pairs at 7.67 Å and in all at 8.05 Å. The spins form alternating (001) layers, 7.3 Å apart.", "This is the lowest state found from nine collinear starts. The list's distances and energies, per Co, are from rougher runs with fewer k-points, on the structure relaxed from parallel spins. With the full k-points, and relaxed only where that promised a gain, this state lies 5.2 meV per Co below parallel spins. Relaxing this order promised next to no gain, so its structure is the one to which the parallel start relaxed. The list leaves out further states, from +28 up."]}}